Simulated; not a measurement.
{"formula": "BiCdS2Cl", "space_group": "Pnma", "property": "band gap under pressure", "method": {"name": "r²SCAN, from cells of slightly less and more volume with the shape and atoms relaxed, at 0 K", "program": "dft", "known_error": "In our tests of r²SCAN on nine mostly stiff crystals without moments, the gap's dE/d ln V was on average 1.0 eV from the measured one and its dE/dP 7 meV per GPa, though a soft crystal's error per GPa can be many times that."}, "notes": ["The slopes leave out spin–orbit coupling, which can change them.", "The remaining notes are on the crystal's structure and ground state.", "Without spin–orbit coupling, the gap in r²SCAN of a compound of Pb, Bi or Po can be far wider than the real one, as it is in PbTe and Bi₂Te₃.", "With spin–orbit coupling a gap in r²SCAN is usually too narrow, so it needn't be nearer the real one than the gap without."], "structure": {"cell": {"a": 9.566, "b": 3.991, "c": 12.67}, "sites": [["Bi", "4c", 0.1952, 0.25, 0.0278], ["Cd", "4c", 0.4984, 0.25, 0.7624], ["S", "4c", 0.2538, 0.25, 0.6685], ["S", "4c", 0.447, 0.25, 0.3886], ["Cl", "4c", 0.0701, 0.25, 0.3923]], "relaxed_in": "r²SCAN", "starting_structure": "a measured one from the Crystallography Open Database"}, "values": {"gap_slope_with_pressure_meV_per_GPa": 38.4, "gap_slope_with_log_volume_eV": -1.58, "least_direct_gap_slope_with_log_volume_eV": -1.58, "hydrostatic_bulk_modulus_GPa": 41.2}, "ground_state": {"method": "r²SCAN", "program": "dft", "energy_above_hull_meV_per_atom": 0, "band_gap_eV": 2.34, "band_gap_with_spin_orbit_eV": 1.8, "magnetic_order": "none"}, "notes_on_the_results": {"notes": ["With 2% less and more volume (steps of 0.02 in ln V), and the shape and atoms relaxed, the pressure changes by +0.89 and −0.76 GPa, which is a bulk modulus of 41.2 GPa. Each 1% of volume changes a by 0.34%, b by 0.20% and c by 0.46%.", "The r²SCAN gap changes by +31 meV when squeezed and by −33 meV when stretched, so dE/d ln V is −1.58 eV and dE/dP is 38.4 meV per GPa.", "The gap stays direct, so the least direct gap has nearly the same slope."]}, "run_times": {"this_property": ["r²SCAN relaxation in a fixed cell, 6 runs (20 atoms, 84 k-points): from 11 s (1 step) to 33 s (7 steps) on 16 vCPUs (AMD EPYC), summing to 2.6 min.", "r²SCAN single point with band energies, 3 runs (20 atoms, 20 k-points): from 6 s (bands at 28 k-points) to 15 s (bands at 72 k-points) on 16 vCPUs (AMD EPYC), summing to 31 s.", "Together these used 51 vCPU-minutes."]}}